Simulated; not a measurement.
{"formula": "Ba3F8", "space_group": "Cm", "property": "magnetic ground state among collinear orders", "method": {"name": "r²SCAN", "program": "dft", "known_error": "On insulators without a U in our tests, it told rightly whether a magnet has a net moment or is an antiferromagnet in 124 of 135, missed measured ordered moments by 0.4 μB on average, and gave an order to 9 of 22 that really have none. Its competing phases and elements may have used one too. Put on one zero, their energies agreed within 0.13 meV per atom in nine of ten, but about one magnetic run in fifty ended in another state."}, "notes": ["The moments are spins alone, and a site's is that within a sphere whose radius is about 0.4 of its atom's shortest bond.", "A label such as F1 counts that element's sites, in the structure's order.", "Where the moments lie on non-metals, the gap in r²SCAN can be far narrower than a hybrid functional's."], "caution": "Some of these results are doubtful; see the notes after them.", "values": {"magnetic_order": "ferromagnetic", "kind_of_order_is_decided_in_this_method": false, "net_moment_μB_per_formula_unit": 2.0, "magnetisation_T": 0.12, "site_moments_μB": {"F1": 0.5, "F2": 0.44, "F4": 0.47}}, "structure": {"cell": {"a": 7.738, "b": 11.626, "c": 4.328, "beta": 94.58}, "sites": [["Ba", "2a", 0, 0, 0], ["Ba", "4b", 0.0308, 0.3181, 0.4941], ["F", "2a", 0.4301, 0, 0.1047], ["F", "2a", 0.6386, 0, 0.8808], ["F", "4b", 0.1124, 0.2192, 0.0089], ["F", "4b", 0.2144, 0.0832, 0.5301], ["F", "4b", 0.3554, 0.3732, 0.4862]], "relaxed_in": "r²SCAN", "starting_structure": "a calculated one from the Alexandria database"}, "ground_state": {"method": "r²SCAN", "program": "dft", "energy_above_hull_meV_per_atom": 74}, "notes_on_the_results": {"notes": ["The lowest orders that were compared lie within 1 meV per magnetic atom of each other, so in this method the crystal would order only below about 10 K, if at all, unless other pairs of spins couple more strongly.", "The magnetic order is undecided, since the lowest states are too close to rank with confidence. One of them has opposed spins and no net moment, and the values are for another.", "This is the lowest state found from 20 collinear starts. With the full k-points, and relaxed only where that promised a gain, the best other state, in which the share of pairs that are opposed is all of F1–F4 at 3.04 Å, all of F2–F4 at 4.92 Å and all at 5.12 Å, lies within 0.1 meV per magnetic atom of it. The atoms that count as magnetic here are half of the F."]}}